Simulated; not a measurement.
{"formula": "LiPbGdSe3", "space_group": "C2/m", "property": "relaxed structure and formation energy", "method": {"name": "r²SCAN+rVV10", "program": "dft"}, "notes": ["A learned potential took the relaxation's first steps, and DFT finished it. No distortion of lower symmetry was looked for, except any that an order of spins or orbitals brings, so the crystal may be unstable against one.", "The values with spin–orbit coupling rest on a further run, with no atom moved and the spins started along c. All the others leave it out. In our tests on four compounds of Pb, formation energies lay 0.12 eV per atom below measured enthalpies on average without the coupling, and 0.03 below with it.", "The hull is built from a list of measured and predicted phases of these elements, in the same method. Most of those were relaxed by a learned potential and then loosely by DFT, which in a few left the potential's cell as it was.", "Without spin–orbit coupling, which lowers free atoms of Tl, Pb, Bi and Po, the cohesive energy is too high.", "A label such as Se1 counts that element's sites, in the structure's order.", "Our list of phases has no other structure of this formula, so none was compared.", "Its gap is called direct or indirect in the zone of the magnetic cell, which is twice as large as the crystal's primitive cell and folds its bands.", "Without spin–orbit coupling, the gap in r²SCAN+rVV10 of a compound of Pb, Bi or Po can be far wider than the real one, as it is in PbTe and Bi₂Te₃.", "With spin–orbit coupling a gap in r²SCAN+rVV10 is usually too narrow, so it needn't be nearer the real one than the gap without.", "r²SCAN+rVV10 can choose the wrong magnetic order, or give one to a crystal that really has none."], "caution": "Some of these results are doubtful; see the notes after them.", "structure": {"cell": {"a": 17.71, "b": 4.093, "c": 8.638, "beta": 104.02}, "sites": [["Li", "4i", -0.0005, 0, 0.6968], ["Pb", "4i", 0.3675, 0, 0.937], ["Gd", "4i", 0.3342, 0, 0.4096], ["Se", "2a", 0, 0, 0], ["Se", "2d", 0, 0.5, 0.5], ["Se", "4i", 0.1666, 0, 0.3553], ["Se", "4i", 0.1754, 0, 0.8232]], "relaxed_in": "r²SCAN+rVV10", "before_relaxation": {"source": "a calculated one from the Open Quantum Materials Database", "space_group": "C2/m", "cell": {"a": 17.787, "b": 4.123, "c": 8.701, "beta": 104.02}, "sites": [["Li", "4i", 0.0021, 0, 0.6975], ["Pb", "4i", 0.3671, 0, 0.9352], ["Gd", "4i", 0.3343, 0, 0.41], ["Se", "2a", 0, 0, 0], ["Se", "2d", 0, 0.5, 0.5], ["Se", "4i", 0.1663, 0, 0.3557], ["Se", "4i", 0.1752, 0, 0.8227]]}}, "values": {"formation_energy_eV_per_atom": -1.463, "energy_above_hull_meV_per_atom": 41, "cohesive_energy_eV_per_atom": 4.32, "band_gap_eV": 1.73, "gap_is_direct": true, "least_direct_gap_eV": 1.73, "density_g_per_cm3": 6.65, "volume_Å3_per_atom": 25.31, "magnetic_order": "antiferromagnetic", "kind_of_order_is_decided_in_this_method": true, "net_moment_μB_per_formula_unit": 0.0, "formation_energy_with_spin_orbit_eV_per_atom": -1.423, "band_gap_with_spin_orbit_eV": 1.51, "dimensions_of_bonding": 3, "is_polar": false, "nearest_neighbours_Å": {"Li–Se": 2.62, "Gd–Se": 2.85, "Pb–Se": 3.06}, "neighbours": {"Li": "5 Se at 2.62 to 3.04 Å [distorted LiSe₅ trigonal bipyramid]", "Pb": "7 Se at 3.06 to 3.31 Å", "Gd": "6 Se (3 at 2.85 and 3 at 2.89 Å) [GdSe₆ octahedron, angles 86 to 94°]", "Se1": "2 Li at 2.62 Å (180° apart) and 4 Pb at 3.06 Å", "Se2": "4 Li at 2.66 Å and 2 Gd at 2.85 Å", "Se3": "1 Li at 2.86 Å, 3 Gd at 2.89 Å and 2 Pb at 3.19 Å", "Se4": "2 Gd at 2.85 Å, 1 Li at 3.04 Å and 3 Pb (2 at 3.13 and 1 at 3.31 Å)"}, "shortest_distances_of_other_pairs_Å": {"Li–Li": 3.4, "Li–Gd": 3.88}, "lowest_mixture_of_other_formulas": [{"formula": "LiGdSe2", "space_group": "R-3m", "share_of_atoms": 0.667, "formation_energy_eV_per_atom": -1.922, "structure_is_from": "the Materials Project"}, {"formula": "PbSe", "space_group": "Fm-3m", "share_of_atoms": 0.333, "formation_energy_eV_per_atom": -0.669, "structure_is_from": "the Materials Project"}], "energy_above_that_mixture_meV_per_atom": 41}, "notes_on_the_results": {"notes": ["Through its 5 Se, Li shares edges with 1 Li, 4 Pb and 4 Gd, and corners with 5 Li (Li–Se–Li 100 to 180°), 1 Pb and 1 Gd. Through its 7 Se, Pb shares faces with 2 Pb, edges with 4 Li, 3 Pb and 4 Gd, and corners with 1 Li, 2 Pb and 4 Gd. Through its 6 Se, Gd shares edges with 4 Li, 4 Pb and 4 Gd, and corners with 1 Li, 4 Pb and 1 Gd (Gd–Se–Gd 180°).", "The formation energy is relative to bcc Li, fcc Pb, ferromagnetic hcp Gd and trigonal Se.", "Its band edges weren't searched for again with spin–orbit coupling, so its gap with that may be too wide."], "on_the_method": {"known_error": "On compounds with a large volume per atom in our tests, it missed measured formation enthalpies by 0.06 eV per atom and volumes by 1.7% on average. Its competing phases and elements may have used any of our builds. Put on one zero, their energies agreed within 0.13 meV per atom in nine of ten, but about one magnetic run in fifty ended in another state."}}, "run_times": {"relaxation_and_ground_state": ["The learned potential PET-OMat, first guess at the structure, which DFT may not use (12 atoms): 9 s on 4 vCPUs (Intel Xeon).", "r²SCAN+rVV10 single point, 4 runs (12 atoms, spin-polarised): from 18 s (48 k-points, light settings) to 25 s (36 k-points) on 4 vCPUs (Intel Xeon), summing to 86 s.", "r²SCAN+rVV10 single point, 11 runs (spin-polarised): from 5 s to 19 s (both of those: 24 atoms, 18 k-points, light settings) on 16 vCPUs, summing to 2.3 min.", "r²SCAN+rVV10 relaxation (12 atoms, 36 k-points, spin-polarised, 5 steps): 16 s on 16 vCPUs (Intel Xeon).", "r²SCAN+rVV10 single point with band energies, 3 runs (24 atoms, spin-polarised): from 20 s (15 k-points, bands at 10 k-points) to 66 s (80 k-points, bands at 13 k-points) on 16 vCPUs (Intel Xeon), summing to 2.3 min.", "r²SCAN+rVV10+SOC single point with band energies (24 atoms, 15 k-points, bands at 10 k-points): 49 s on 16 vCPUs (Intel Xeon).", "Together these used 97 vCPU-minutes."]}}